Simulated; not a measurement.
{"formula": "Ba4Bi2S", "space_group": "I4/mmm", "property": "dielectric response", "method": {"name": "r²SCAN perturbation theory for the field, and r²SCAN+rVV10 finite displacements for the vibrations, at 0 K", "program": "dft", "known_error": "In our tests against measurements, in r²SCAN, electronic permittivities of main-group and closed-shell compounds were typically 4% too high (65 crystals)."}, "notes": ["In our tests on crystals that have gaps under 1.5 eV and no Pb or Bi, the electronic permittivity was up to 40% off.", "The indices and the reflectance, at normal incidence, hold well below the gap and above the vibrations, and the polarisability is by Clausius and Mossotti's relation. A single permittivity is a mean over directions, and the single index and the reflectance follow from the mean electronic permittivity. The principal indices are listed lowest first, and the birefringence is their spread.", "Tensors have x along a and y in the plane of a and b, and a Born tensor is that of the atom at its site's listed position, with a row for each direction of the field. An element's sites are numbered in the structure's order.", "The listed frequencies are harmonic, at Γ and transverse, with each degenerate set given once, and a negative one is imaginary. Stability away from Γ wasn't calculated.", "The remaining notes are on the crystal's structure and ground state.", "The ground state's two gaps alone don't show whether spin–orbit coupling has inverted the bands.", "Without spin–orbit coupling, the gap in r²SCAN+rVV10 of a compound of Pb, Bi or Po can be far wider than the real one, as it is in PbTe and Bi₂Te₃.", "With spin–orbit coupling a gap in r²SCAN+rVV10 is usually too narrow, unless the bands are inverted, so it needn't be nearer the real one than the gap without."], "caution": "Some of these results are doubtful; see the notes after them.", "values": {"static_permittivity": null, "electronic_permittivity": 9.22, "ionic_permittivity": null, "refractive_index": 3.04, "principal_refractive_indices": [2.937, 3.084, 3.084], "birefringence": 0.147, "reflectance_below_the_gap": 0.254, "electronic_polarisability_Å3_per_formula_unit": 54.2, "static_permittivity_tensor": null, "electronic_permittivity_tensor": [[9.51, 0, 0], [0, 9.51, 0], [0, 0, 8.63]], "born_charges_e": [{"site": "Ba1", "mean": 2.57, "tensor": [[3.21, 0, 0], [0, 2.47, 0], [0, 0, 2.03]]}, {"site": "Ba2", "mean": 2.6, "tensor": [[2.56, 0, 0], [0, 2.56, 0], [0, 0, 2.67]]}, {"site": "Bi", "mean": -3.54, "tensor": [[-3.67, 0, 0], [0, -3.67, 0], [0, 0, -3.27]]}, {"site": "S", "mean": -3.26, "tensor": [[-3.47, 0, 0], [0, -3.47, 0], [0, 0, -2.86]]}], "infrared_active_frequencies_cm-1": [-19, 48, 71, 73, 101, 111, 281], "permittivity_that_each_adds": null, "other_optical_frequencies_cm-1": [31, 32, 45, 73, 98], "highest_polar_longitudinal_frequency_cm-1": 293}, "structure": {"cell": {"a": 5.806, "c": 18.372}, "sites": [["Ba", "4c", 0, 0.5, 0], ["Ba", "4e", 0, 0, 0.1773], ["Bi", "4e", 0, 0, 0.3672], ["S", "2a", 0, 0, 0]], "relaxed_in": "r²SCAN+rVV10", "starting_structure": "a calculated one from the Open Quantum Materials Database"}, "ground_state": {"method": "r²SCAN+rVV10", "program": "dft", "energy_above_hull_meV_per_atom": 96, "magnetic_order": "none"}, "notes_on_the_results": {"notes": ["The least direct gap is only 0.90 eV in r²SCAN+rVV10, whose gaps are usually too narrow, and spin–orbit coupling is left out, so the electronic permittivity and the figures that follow from it may be far off.", "The static permittivity is too unsure to count as a result. A polar vibration, at 19i cm⁻¹, is too near zero to tell whether the crystal would distort, since for such a vibration a real frequency under 20 cm⁻¹ can't be told from an imaginary one. From the electrons and the real vibrations alone, the static permittivity would be 23.1 in the plane of a and b and 20.4 along c, with a mean of 22.2. That leaves out a polar vibration that came out imaginary or at zero, so a real crystal's value may be far higher for a field along that vibration's dipole.", "The lowest optical vibration's kinetic energy is 73% Ba and 27% Bi, and the highest one's 79% S and 21% Ba.", "By site, the lowest vibration's kinetic energy is 67% Ba2 and 27% Bi.", "Spin–orbit coupling may invert the bands, and these values, which leave it out, could then be far off.", "The structure's symmetry forbids piezoelectricity."]}, "run_times": {"this_property": ["r²SCAN+rVV10 finite-difference Γ-point phonons with their ground state, 2 runs (7 atoms): 39 s (72 k-points) and 49 s (288 k-points) on 16 vCPUs.", "r²SCAN DFPT permittivity and Born charges with their ground state (7 atoms, 72 k-points, 243-point k-mesh for the density and further k-points of its own for the field's response): 83 s on 16 vCPUs (Intel Xeon).", "Together these used 46 vCPU-minutes."]}}